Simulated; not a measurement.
{"formula": "Nb2FeSi2", "space_group": "Immm", "property": "orbital make-up of the electronic states", "method": {"name": "r²SCAN, with Löwdin's projections of the states", "program": "our DFT code", "known_error": "In our tests on 61 crystals, our DFT code and VASP agreed within 0.05 eV on a centre and 1 point on a share nine times in ten, but another choice of orbitals often changes a share by 10 to 60% of itself, and typically moves a centre by 0.1 eV, or by 0.3 for an early metal's d and 0.7 for a metal's p."}, "notes": ["Our DFT code projects the states on free atoms' orbitals, made orthogonal by Löwdin's method, and our own script averages over energy, so counts and shares are approximate.", "A shell's centre is the mean energy of the middle 80% of its filled states, over all its element's atoms, and its marks are the means around their 10% and 90% points. Its count includes its share of the bonds, so a formally empty shell has one too.", "Energies are from the Fermi level, and states are counted down to −12 eV, or −17 for Nb 4d and Si 3p. A shell may have gaps between its marks, so its centre is a mean and needn't be a level. Weight in a distant band can pull a mark far out, and the centre too.", "Densities of states are of both spins, and are converged to about 5%, except beside narrow peaks and in dips. Those at the Fermi level are averaged over about 0.1 eV, so beside a steep edge they take in its tail.", "The rest of the states lies in shells that aren't named, such as most elements' outer s, or in no orbital, as between the atoms. Most metals' empty p shells aren't projected on, so their neighbours' counts and shares take in part of that weight.", "The remaining notes are on the crystal's structure and ground state.", "r²SCAN puts the magnetic metals Cr, Fe and Co too low in energy beside many of their compounds, so one that has been made can seem unstable, most of all where that element is among its competing phases.", "r²SCAN can give a metal moments that are too large, or that the real one lacks, and can choose the wrong order."], "caution": "The crystal's structure or ground state is in some doubt; see the notes after the results.", "structure": {"cell": {"a": 3.676, "b": 5.051, "c": 7.718}, "sites": [["Nb", "4i", 0, 0, 0.2982], ["Fe", "2b", 0, 0.5, 0.5], ["Si", "4g", 0, 0.2643, 0]], "relaxed_in": "r²SCAN", "starting_structure": "a guess, made by putting other elements into another crystal's structure, and relaxing or resizing it with learned potentials"}, "values": {"filled_shells": {"Nb 4d": {"electrons_per_atom": 4.4, "centre_eV": -2.65, "lower_mark_eV": -6.3, "upper_mark_eV": -0.7}, "Fe 3d": {"electrons_per_atom": 6.9, "centre_eV": -2.42, "lower_mark_eV": -4.5, "upper_mark_eV": -0.6}, "Si 3p": {"electrons_per_atom": 2.9, "centre_eV": -4.25, "lower_mark_eV": -7.8, "upper_mark_eV": -1.9}}, "states_at_the_fermi_level_per_eV_per_atom": 0.49, "mean_states_per_eV_per_atom_in_ranges_from_the_fermi_level": {"−1.5 to 0 eV": 0.69, "−0.3 to 0 eV": 0.49, "0 to 0.3 eV": 0.5, "0 to 1.5 eV": 0.59}, "shares_at_the_fermi_level_percent": {"Nb 4d": 47, "Fe 3d": 42, "Si 3p": 6, "the rest": 5}, "states_at_the_fermi_level_per_eV_per_atom_of_its_element": {"Nb 4d": 0.57, "Fe 3d": 1.01, "Si 3p": 0.073}}, "ground_state": {"method": "r²SCAN", "program": "our DFT code", "energy_above_hull_meV_per_atom": 15, "magnetic_order": "ferromagnetic", "kind_of_order_is_decided_in_this_method": false}, "notes_on_the_results": {"notes": ["Within 1.5 eV of the Fermi level the density of states, per eV and atom and averaged over about 0.1 eV, is highest (0.94) at −1.25 eV. Within 1.5 eV of the Fermi level it is lowest (0.48) at −0.25 eV.", "The remaining notes are on the crystal's structure and ground state.", "The magnetic order is undecided, since the lowest states are too close to rank with confidence."]}, "run_times": {"this_property": ["Our DFT code, r²SCAN single point with density of states (5 atoms, 12×12×12 k-mesh, 22×22×22 k-mesh for the density of states, spin-polarised): 57 s on 16 vCPUs (AMD EPYC)."]}}